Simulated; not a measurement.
{"formula": "Mg2PN3", "space_group": "Cmc2_1", "property": "core-level shift in X-ray photoemission", "of": {"line": "Mg 2p", "reference": "magnesium, in space group 194"}, "method": {"name": "r²SCAN without spin–orbit coupling, with a core electron taken out of one atom in a supercell of 72 atoms, and the valence electrons relaxed (ΔSCF). Our own script subtracts the reference crystal's result", "program": "VASP 6.6.1, with our DFT code and pydefect 0.10.1 for a charged supercell's images", "known_error": "In our tests on 31 lines of mostly covalent crystals with a gap and no oxygen or halogen, it missed the measured shifts by 0.3 eV on average, usually too high, and by about 0.9 in diamond, AlN and ZnS, while in ionic oxides most shifts were about 1 eV too high."}, "notes": ["The hole leaves the supercell charged. The screening part includes a correction of +0.56 eV for its periodic images, with the electrons' permittivity of 3.9 to 4.0 that our DFT code gives in r²SCAN.", "Counted from the valence band's top, as the known error's measurements of such crystals are too, a shift tells as much of that top as of the atom's charge. Counted from the Fermi level, as most spectra are, the line would lie higher by up to that top's real distance from the conduction band. The top is r²SCAN's, whose error differs between kinds of state, so a small shift between two crystals with unlike tops may be the functional's.", "A positive shift is a higher binding energy than the reference's. The initial-state part is from the level's depth in the ground state, and the screening part is positive where the hole is screened less well than in the reference. Satellites, vibrations and surfaces are left out.", "The level's depth is from the crystal's own cell, and the screening part from two runs of the supercell with the same settings, with the hole and without. There the hole's atom is a species of its own, and the others may have softer PAW files.", "The reference was calculated at its measured structure.", "The remaining notes are on the crystal's structure and ground state.", "The gap in r²SCAN is typically 20 to 30% too narrow, by our tests."], "values": {"binding_energy_from_the_valence_band_top_eV": 48.84, "binding_energy_shift_eV": -0.66, "initial_state_part_eV": -2.52, "screening_part_eV": 1.86, "counted_from": "the valence band's top", "reference_counted_from": "the Fermi level"}, "structure": {"cell": {"a": 9.723, "b": 5.653, "c": 4.708}, "sites": [["Mg", "8b", 0.1633, 0.1662, 0], ["P", "4a", 0, 0.338, 0.478], ["N", "4a", 0, 0.3901, 0.1236], ["N", "8b", 0.1405, 0.1968, 0.5498]], "relaxed_in": "r²SCAN", "starting_structure": "a calculated one from the Materials Project"}, "ground_state": {"method": "r²SCAN", "program": "our DFT code", "energy_above_hull_meV_per_atom": 0, "magnetic_order": "none"}, "run_times": {"this_property": ["Our DFT code, r²SCAN DFPT permittivity and Born charges with their ground state (12 atoms, 72 k-points, further k-points of its own for the field's response): 5 s on 16 vCPUs (AMD EPYC).", "pydefect, image-charge correction: 2 s on 4 vCPUs (Intel Xeon).", "Its runs, timed or not, include those on its reference."]}}